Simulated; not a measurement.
{"formula": "Y3CrAl3Si2", "space_group": "P-62m", "property": "electric field gradients and quadrupole couplings", "method": {"name": "r²SCAN", "program": "dft", "known_error": "In our tests on 74 crystals, none a known magnet or with a U, 83 quadrupole couplings lay typically 10% from the measured ones, but small ones can be far off, and in four salts with nearly degenerate d orbitals Fe's Mössbauer splittings were mostly 1.6 to 3 times too large."}, "notes": ["The gradients are for atoms at rest. Vzz is the tensor's principal value of largest size. A coupling is the size of eQVzz/h, for the isotope's tabulated quadrupole moment Q (Stone, IAEA, INDC(NDS)-0833, 2021).", "The remaining notes are on the crystal's structure and ground state.", "r²SCAN puts the magnetic metals Cr, Fe and Co too low in energy beside many of their compounds, so one that has been made can seem unstable, most of all where that element is among its competing phases.", "r²SCAN can give a metal moments that are too large, or that the real one lacks, and can choose the wrong order."], "caution": "Some of these results are doubtful; see the notes after them.", "structure": {"cell": {"a": 6.905, "c": 4.273}, "sites": [["Y", "3f", 0.4174, 0, 0], ["Cr", "1a", 0, 0, 0], ["Al", "3g", 0.759, 0, 0.5], ["Si", "2d", "1/3", "2/3", 0.5]], "relaxed_in": "r²SCAN", "starting_structure": "a calculated one from the Alexandria database"}, "values": {"sites": {"Y": {"Vzz_1e21_V_per_m2": -2.75, "asymmetry": 0.86}, "Cr": {"Vzz_1e21_V_per_m2": -2.19, "asymmetry": 0.24, "isotope": "53Cr", "quadrupole_coupling_size_MHz": 7.96, "highest_NQR_line_MHz": 4.02}, "Al": {"Vzz_1e21_V_per_m2": -2.4, "asymmetry": 0.43, "Vzz_axis": "along c", "isotope": "27Al", "quadrupole_coupling_size_MHz": 8.52, "highest_NQR_line_MHz": 2.47}, "Si": {"Vzz_1e21_V_per_m2": -2.88, "asymmetry": 0.04}}}, "ground_state": {"method": "r²SCAN", "program": "dft", "energy_above_hull_meV_per_atom": 14, "magnetic_order": "antiferromagnetic", "kind_of_order_is_decided_in_this_method": false}, "notes_on_the_results": {"notes": ["By Löwdin's projections, Al's p orbital along the axis of Vzz holds 0.94 electrons, and the two across it 0.70 each on average. These counts move charge from anions to cations, so they compare only between sites with like neighbours, and to about 0.03 electron. In our tests such counts followed large changes of a gradient, but not always those of about 10%.", "At Y, Cr and Si, a coarser mesh of k-points may change the gradient by up to a quarter, or by 0.04 × 10²¹ V/m² where it is small.", "The gradients are those of the magnetic state, whose order, uneven filling of the orbitals or slight distortion can give a site a gradient or an asymmetry that the structure's symmetry forbids. Where it makes a site's atoms differ, the largest is given. Vzz runs from −2.40 to −2.27 at Al and from −2.75 to −2.42 at Y. An NQR line leaves out the hyperfine field of that order, which would split it.", "Where the asymmetry is near 1, Vzz's sign and axis say little.", "The remaining notes are on the crystal's structure and ground state.", "The magnetic order is undecided, since the lowest states are too close to rank with confidence."]}, "run_times": {"this_property": ["r²SCAN single point with electric field gradients, 2 runs (18 atoms, spin-polarised): 33 s (240 k-points) and 60 s (528 k-points) on 16 vCPUs (AMD EPYC).", "r²SCAN single point (18 atoms, 384 k-points, spin-polarised): 68 s on 16 vCPUs (AMD EPYC).", "Together these used 43 vCPU-minutes."]}}